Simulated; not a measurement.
{"formula": "C24H8", "space_group": "Cmc2_1", "property": "electric field gradients and quadrupole couplings", "method": {"name": "r²SCAN+rVV10", "program": "dft", "known_error": "In our tests on 74 crystals, 83 quadrupole couplings of various elements lay typically 10% from the measured ones, and within 25% four times in five, though small ones can be far off."}, "notes": ["The gradients are for atoms at rest. Vzz is the tensor's principal value of largest size. A coupling is the size of eQVzz/h, for the isotope's tabulated quadrupole moment Q (Stone, IAEA, INDC(NDS)-0833, 2021). A site's number counts its element's sites in the structure's order.", "Our tests had no ²H. Where water or a CH₃, NH₃ or NH₄ group turns, a measured coupling is an average, and can be far smaller."], "caution": "The crystal's structure or ground state is in some doubt; see the notes after the results.", "values": {"sites": {"C1": {"Vzz_1e21_V_per_m2": 2.16, "asymmetry": 0.76}, "C2": {"Vzz_1e21_V_per_m2": 2.16, "asymmetry": 0.75}, "C3": {"Vzz_1e21_V_per_m2": -2.5, "asymmetry": 0.14}, "C4": {"Vzz_1e21_V_per_m2": -2.54, "asymmetry": 0.13}, "C5": {"Vzz_1e21_V_per_m2": -1.54, "asymmetry": 0.39}, "C6": {"Vzz_1e21_V_per_m2": -1.47, "asymmetry": 0.33}, "C7": {"Vzz_1e21_V_per_m2": -1.57, "asymmetry": 0.29}, "C8": {"Vzz_1e21_V_per_m2": -1.56, "asymmetry": 0.25}, "C9": {"Vzz_1e21_V_per_m2": -2.48, "asymmetry": 0.09}, "C10": {"Vzz_1e21_V_per_m2": -2.43, "asymmetry": 0.08}, "C11": {"Vzz_1e21_V_per_m2": 2.14, "asymmetry": 0.79}, "C12": {"Vzz_1e21_V_per_m2": 2.13, "asymmetry": 0.75}, "H1": {"Vzz_1e21_V_per_m2": 2.81, "asymmetry": 0.07, "Vzz_axis": "towards a neighbouring C", "isotope": "2H", "quadrupole_coupling_size_MHz": 0.194, "highest_NQR_line_MHz": 0.149}, "H2": {"Vzz_1e21_V_per_m2": 2.79, "asymmetry": 0.07, "Vzz_axis": "towards a neighbouring C", "isotope": "2H", "quadrupole_coupling_size_MHz": 0.193, "highest_NQR_line_MHz": 0.148}, "H3": {"Vzz_1e21_V_per_m2": 2.81, "asymmetry": 0.07, "Vzz_axis": "towards a neighbouring C", "isotope": "2H", "quadrupole_coupling_size_MHz": 0.194, "highest_NQR_line_MHz": 0.149}, "H4": {"Vzz_1e21_V_per_m2": 2.79, "asymmetry": 0.08, "Vzz_axis": "towards a neighbouring C", "isotope": "2H", "quadrupole_coupling_size_MHz": 0.193, "highest_NQR_line_MHz": 0.148}}}, "structure": {"cell": {"a": 20.834, "b": 8.041, "c": 9.441}, "sites": [["C", "8b", 0.0327, 0.1206, 0], ["C", "8b", 0.0327, 0.3557, 0.4885], ["C", "8b", 0.0712, 0.1202, 0.1201], ["C", "8b", 0.071, 0.462, 0.4091], ["C", "8b", 0.1081, 0.118, 0.2212], ["C", "8b", 0.1077, 0.4494, 0.8413], ["C", "8b", 0.1492, 0.1123, 0.3299], ["C", "8b", 0.149, 0.3512, 0.7721], ["C", "8b", 0.1884, 0.2621, 0.7127], ["C", "8b", 0.188, 0.1043, 0.427], ["C", "8b", 0.2364, 0.1606, 0.6581], ["C", "8b", 0.2361, 0.0876, 0.5279], ["H", "8b", 0.0572, 0.1193, 0.8984], ["H", "8b", 0.0575, 0.266, 0.5551], ["H", "8b", 0.2225, 0.3619, 0.2263], ["H", "8b", 0.2229, 0.4895, -0.0003]], "relaxed_in": "r²SCAN+rVV10", "starting_structure": "a measured one from the Crystallography Open Database"}, "ground_state": {"method": "r²SCAN+rVV10", "program": "dft", "energy_above_hull_meV_per_atom": 692, "magnetic_order": "none"}, "notes_on_the_results": {"notes": ["The remaining notes are on the crystal's structure and ground state.", "Another structure of this formula, one from the Materials Project in space group P2_1/m, whose strongest bonds, judged by their lengths, form chains, lies 563 meV per atom below the crystal.", "In our tests on crystals of molecules, so narrow a gap in r²SCAN+rVV10 was typically 25 to 40% narrower than HSE06's, which may itself be too narrow."]}, "run_times": {"this_property": ["r²SCAN+rVV10 single point with electric field gradients (64 atoms, 48 k-points): 37 s on 16 vCPUs (Intel Xeon)."]}}